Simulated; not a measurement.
{"formula": "RaZnH4", "space_group": "Pnma", "property": "orbital make-up of the electronic states", "method": {"name": "r²SCAN, with Löwdin's projections of the states", "program": "our DFT code", "known_error": "In our tests on 61 crystals, our DFT code and VASP agreed within 0.05 eV on a centre and 1 point on a share nine times in ten, but another choice of orbitals often changes a share by 10 to 60% of itself, and typically moves a centre by 0.1 eV, or by 0.3 for an early metal's d and 0.7 for a metal's p."}, "notes": ["Our DFT code projects the states on free atoms' orbitals, made orthogonal by Löwdin's method, and our own script averages over energy, so counts and shares are approximate.", "A shell's centre is the mean energy of the middle 80% of its filled states, over all its element's atoms, and its marks are the means around their 10% and 90% points. Its count includes its share of the bonds, so a formally empty shell has one too.", "In our tests against measurement (in arXiv:1505.05245 and arXiv:2007.11150), r²SCAN put the d states of Zn and Cd 1.6 to 3.2 eV too high.", "Energies are from the valence-band top, and states are counted down to −12 eV, or −17 for Zn 3d. A shell may have gaps between its marks, so its centre is a mean and needn't be a level. Weight in a distant band can pull a mark far out, and the centre too.", "The shares of the highest filled and the lowest empty state are means over any states that are degenerate with them. Those within 0.3 eV can differ, since a flatter band nearby can outweigh that state.", "The rest of the states lies in shells that aren't named, such as most elements' outer s, or in no orbital, as between the atoms. Most metals' empty p shells aren't projected on, so their neighbours' counts and shares take in part of that weight.", "The empty d shell of Ra is projected on for the shares, and not for the counts.", "The d shell of Ra is wide enough to take in part of the neighbours' states, so its weight in the filled states can be too high.", "The values leave out spin–orbit coupling.", "The remaining notes are on the crystal's structure and ground state.", "Nearly all the compounds of Ra from which the hull is built are copies of like elements' compounds, so a missing competing phase is likelier than usual.", "The gap in r²SCAN is typically 20 to 30% too narrow, by our tests."], "values": {"filled_shells": {"Zn 3d": {"electrons_per_atom": 10.0, "centre_eV": -5.15, "lower_mark_eV": -5.4, "upper_mark_eV": -4.2}, "H 1s": {"electrons_per_atom": 1.6, "centre_eV": -1.71, "lower_mark_eV": -5.4, "upper_mark_eV": -0.3}}, "shares_within_0.3_eV_of_the_valence_band_top_percent": {"H 1s": 77, "Ra 6d": 9, "Zn 3d": 8, "the rest": 6}, "shares_within_0.3_eV_of_the_conduction_band_bottom_percent": {"Ra 6d": 79, "H 1s": 5, "Zn 3d": 1, "the rest": 16}, "shares_of_the_highest_filled_state_percent": {"H 1s": 82, "Zn 3d": 8, "Ra 6d": 3, "the rest": 6}, "shares_of_the_lowest_empty_state_percent": {"Ra 6d": 80, "H 1s": 5, "Zn 3d": 1, "the rest": 13}}, "structure": {"cell": {"a": 9.272, "b": 5.327, "c": 7.339}, "sites": [["Ra", "4c", 0.1872, 0.25, 0.1553], ["Zn", "4c", 0.0528, 0.25, 0.695], ["H", "4c", 0.1767, 0.25, 0.5375], ["H", "4c", 0.3828, 0.25, 0.8588], ["H", "8d", 0.0831, 0.0042, 0.8269]], "relaxed_in": "r²SCAN", "starting_structure": "a guess, made by putting other elements into another crystal's structure, with its cell estimated from like compounds, by learned potentials and a fit to DFT's volumes"}, "ground_state": {"method": "r²SCAN", "program": "our DFT code", "energy_above_hull_meV_per_atom": 0, "magnetic_order": "none"}, "run_times": {"this_property": ["Our DFT code, r²SCAN single point with density of states, 2 runs (24 atoms, 60 k-points, 528-point k-mesh for the density of states): 31 to 32 s each on 16 vCPUs (Intel Xeon).", "Of these, the runs added for the analysis of the shells (methods run: r²SCAN) used 8.5 vCPU-minutes.", "Of these, the runs added for the analysis of the band edges (methods run: r²SCAN) used 8.3 vCPU-minutes.", "A calculation may also rest on runs that weren't added for it."]}}